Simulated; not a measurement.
{"formula": "SiS2", "space_group": "Pna2_1", "property": "elastic stiffness", "method": {"name": "r²SCAN, from the stresses under strains of about 1% with the atoms relaxed, at 0 K", "program": "dft", "known_error": "In our tests of r²SCAN on semiconductors and insulators without moments, the bulk modulus was typically 6% from the measured one (167 crystals), and the shear modulus 4%, mostly too high (57)."}, "notes": ["The constants are the independent ones, in Voigt's notation, with x along a and y in the plane of a and b.", "The first three moduli are a polycrystal's, as Hill's means of Reuss's and Voigt's bounds, and they give the sound speeds and the Debye temperature. The hydrostatic bulk modulus is a single crystal's, in the limit of zero pressure. The minimum conductivity is Cahill's estimate of what vibrations alone would carry in the same solid fully disordered, at high temperature, and isn't the crystal's.", "An elastically stable crystal can still have unstable vibrations.", "The remaining notes are on the crystal's structure and ground state.", "The gap in r²SCAN is typically 20 to 30% too narrow, by our tests."], "caution": "The crystal's structure or ground state is in some doubt; see the notes after the results.", "structure": {"cell": {"a": 5.886, "b": 7.792, "c": 5.796}, "sites": [["Si", "4a", 0.0685, 0.1247, 0], ["S", "4a", 0.0473, 0.1152, 0.3699], ["S", "4a", 0.0858, 0.6432, 0.385]], "relaxed_in": "r²SCAN", "starting_structure": "a calculated one from the Open Quantum Materials Database"}, "values": {"bulk_modulus_GPa": 29.3, "shear_modulus_GPa": 23.8, "young_modulus_GPa": 56.1, "poisson_ratio": 0.18, "elastically_stable": true, "elastic_constants_GPa": {"C11": 71.5, "C12": 23.2, "C13": 4.3, "C22": 35.1, "C23": 12.8, "C33": 88.1, "C44": 33.6, "C55": 14.9, "C66": 33.5}, "density_g_per_cm3": 2.3, "hydrostatic_bulk_modulus_GPa": 27.9, "bulk_modulus_bounds_GPa": [27.9, 30.6], "shear_modulus_bounds_GPa": [20.8, 26.7], "universal_anisotropy_index": 1.5, "bulk_over_shear_modulus": 1.23, "young_moduli_along_x_y_z_GPa": [56.0, 26.1, 83.1], "linear_compressibilities_along_x_y_z_per_TPa": [6.62, 21.2, 7.95], "longitudinal_sound_speed_km_per_s": 5.14, "transverse_sound_speed_km_per_s": 3.21, "mean_sound_speed_km_per_s": 3.54, "debye_temperature_K": 375, "minimum_lattice_thermal_conductivity_W_per_m_K": 0.82}, "measured": ["Measured on SiS2 (Ibam): density 2.02 g/cm³ (298 K).", "Measured on SiS2 (Ibam): density 2020 kg/m³ (298 K).", "Measured on SiS2 (orthorhombic, Ibam): density 2.02 g/cm³."], "ground_state": {"method": "r²SCAN", "program": "dft", "energy_above_hull_meV_per_atom": 49, "magnetic_order": "none"}, "notes_on_the_results": {"notes": ["The remaining notes are on the crystal's structure and ground state.", "The crystal lies 49 meV per atom above another structure of this formula, one built by analogy with a form of GeS₂, in space group P2_1/c, whose strongest bonds, judged by their lengths, form layers.", "Another structure of this formula, a measured one (COD 1010272) in space group Ibam, whose strongest bonds, judged by their lengths, form chains, lies 48 meV per atom below the crystal."]}, "run_times": {"this_property": ["r²SCAN relaxation in a fixed cell for the elastic constants, 7 runs (12 atoms, 72 k-points): from 8 s (3 steps) to 21 s (5 steps) on 16 vCPUs, summing to 93 s."]}}